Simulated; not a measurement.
{"formula": "FePdPt2O6", "space_group": "Cmmm", "property": "band gap", "method": {"name": "HSE06, without phonons or spin–orbit coupling, but for the values that name the coupling", "program": "dft", "known_error": "In our tests on 44 magnetic insulators of 3d metals, HSE06 missed the measured gap, mostly an edge of absorption, by 0.7 eV on average, and was usually too wide."}, "notes": ["Whether the gap is direct is judged in the zone of the magnetic cell, which is twice as large as the crystal's primitive cell and folds its bands.", "That is with the moments along c, and is only an estimate, since a magnet's band edges may be other states in the two methods.", "The remaining notes are on the crystal's structure and ground state.", "r²SCAN+U can choose the wrong magnetic order, or give one to a crystal that really has none."], "values": {"band_gap_eV": 1.73, "gap_type": "indirect", "least_direct_gap_eV": 1.92, "band_gap_with_spin_orbit_eV": 1.73, "sizes_of_the_largest_moments_within_atomic_spheres_μB": {"Fe": 3.55}}, "structure": {"cell": {"a": 7.1, "b": 10.017, "c": 3.155}, "sites": [["Fe", "2a", 0, 0, 0], ["Pd", "2b", 0.5, 0, 0], ["Pt", "4f", 0.25, 0.25, 0.5], ["O", "4j", 0, 0.151, 0.5], ["O", "8p", 0.2113, 0.372, 0]], "relaxed_in": "r²SCAN+U (U = 2.5 eV on Fe)", "starting_structure": "a calculated one from the Open Quantum Materials Database"}, "ground_state": {"method": "r²SCAN+U", "program": "dft", "energy_above_hull_meV_per_atom": 8, "band_gap_eV": 0.93, "band_gap_with_spin_orbit_eV": 0.93, "magnetic_order": "antiferromagnetic"}, "notes_on_the_results": {"notes": ["Spin–orbit coupling doesn't change the gap in r²SCAN+U on this structure, and so is taken not to change HSE06's."]}, "run_times": {"this_property": ["HSE06 single point with band energies (20 atoms, 36 k-points, bands at 4 k-points, spin-polarised): 67 s on 16 vCPUs (AMD EPYC)."]}}